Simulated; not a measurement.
{"formula": "MoCrGaC", "space_group": "P-6m2", "property": "relaxed structure and formation energy", "method": {"name": "r²SCAN", "program": "dft", "known_error": "On magnetic metals in our tests, it missed measured formation enthalpies by 0.08 eV per atom and volumes by 2% on average. Its competing phases and elements may have used any of our builds. Put on one zero, their energies agreed within 0.13 meV per atom in nine of ten, but about one magnetic run in fifty ended in another state."}, "notes": ["A learned potential took the relaxation's first steps, and DFT finished it. No distortion of lower symmetry was looked for, except any that an order of spins or orbitals brings, so the crystal may be unstable against one.", "The hull is built from a list of measured and predicted phases of these elements, in the same method. Most of those were relaxed by a learned potential and then loosely by DFT, which in a few left the potential's cell as it was.", "In our tests the cohesive energies of 22 transition metals missed by 0.4 eV per atom on average, and a compound carries its elements' errors in proportion.", "The states at the Fermi level are averaged over about 0.1 eV.", "A label such as Ga1 counts that element's sites, in the structure's order.", "The formation energy is relative to bcc Mo, antiferromagnetic bcc Cr, α-Ga and graphite.", "Our list of phases has no other structure of this formula, so none was compared.", "r²SCAN puts the magnetic metals Cr, Fe and Co too low in energy beside many of their compounds, so one that has been made can seem unstable, most of all where that element is among its competing phases. In our tests, the formation energies of CoSb, Co₂P, Zr₂Co, HfCo₂, FeGe, FeSi and Cr₃Si lay about 0.1 to 0.2 eV per atom above measured ones, but those of Pt's alloys with Cr or Fe (CrPt₃, FePt, FePt₃ and Fe₃Pt) lay about as far below.", "r²SCAN can give a metal moments that are too large, or that the real one lacks, and can choose the wrong order."], "caution": "Some of these results are doubtful; see the notes after them.", "structure": {"cell": {"a": 2.991, "c": 12.916}, "sites": [["Mo", "2g", 0, 0, 0.3347], ["Cr", "2h", "1/3", "2/3", 0.16], ["Ga", "1a", 0, 0, 0], ["Ga", "1d", "1/3", "2/3", 0.5], ["C", "2i", "2/3", "1/3", 0.2382]], "relaxed_in": "r²SCAN", "before_relaxation": {"source": "a calculated one, made by putting other elements into a structure from the Materials Project or the Crystallography Open Database and relaxing it with the learned potential PET-OMat", "space_group": "P-6m2", "cell": {"a": 2.993, "c": 12.771}, "sites": [["Mo", "2g", 0, 0, 0.3308], ["Cr", "2h", "1/3", "2/3", 0.1591], ["Ga", "1a", 0, 0, 0], ["Ga", "1d", "1/3", "2/3", 0.5], ["C", "2i", "2/3", "1/3", 0.2339]]}}, "values": {"formation_energy_eV_per_atom": -0.132, "energy_above_hull_meV_per_atom": 10, "cohesive_energy_eV_per_atom": 5.02, "band_gap_eV": 0.0, "states_at_fermi_level_per_eV_per_atom": 0.37, "unenhanced_sommerfeld_coefficient_mJ_per_K2_per_mol_of_atoms": 0.87, "density_g_per_cm3": 7.62, "volume_Å3_per_atom": 12.51, "magnetic_order": "ferromagnetic", "kind_of_order_is_decided_in_this_method": false, "net_moment_μB_per_formula_unit": 2.09, "dimensions_of_bonding": 3, "is_polar": false, "nearest_neighbours_Å": {"Cr–C": 2.0, "Mo–C": 2.13, "Cr–Ga": 2.69, "Mo–Ga": 2.75}, "neighbours": {"Mo": "3 C at 2.13 Å, 3 Ga at 2.75 Å, 3 Cr at 2.84 Å and 6 Mo at 2.99 Å", "Cr": "3 C at 2.00 Å, 3 Ga at 2.69 Å, 3 Mo at 2.84 Å and 6 Cr at 2.99 Å", "Ga1": "6 Cr at 2.69 Å and 6 Ga at 2.99 Å [anticuboctahedron]", "Ga2": "6 Mo at 2.75 Å and 6 Ga at 2.99 Å [anticuboctahedron]", "C": "3 Cr at 2.00 Å and 3 Mo at 2.13 Å [CCr₃Mo₃ octahedron, angles 87 to 97°]"}, "lowest_mixture_of_other_formulas": [{"formula": "MoC", "space_group": "P-6m2", "share_of_atoms": 0.5, "formation_energy_eV_per_atom": -0.159, "structure_is_from": "the Materials Project"}, {"formula": "CrGa", "space_group": "P4/mmm", "share_of_atoms": 0.5, "formation_energy_eV_per_atom": -0.126, "structure_is_by_analogy": true}], "energy_above_that_mixture_meV_per_atom": 10}, "notes_on_the_results": {"notes": ["Through its 3 C, Mo shares edges with 3 Cr, and corners with 6 Mo (Mo–C–Mo 89°) and 3 Cr. Through its 3 C, Cr shares edges with 3 Mo, and corners with 3 Mo and 6 Cr (Cr–C–Cr 97°). That count leaves out Ga.", "The magnetic order is undecided, since the lowest states are too close to rank with confidence."]}, "run_times": {"relaxation_and_ground_state": ["r²SCAN single point, 15 runs (8 atoms): from 6 s (128 k-points, spin-polarised) to 46 s (784 k-points, spin-polarised, light settings) on 4 vCPUs, summing to 4.5 min.", "r²SCAN single point, 5 runs (spin-polarised, light settings): from 4 s (16 atoms, 294 k-points) to 5 s (32 atoms, 192 k-points) on one H100 GPU, summing to 20 s.", "r²SCAN single point, 10 runs (spin-polarised): from 13 s (16 atoms, 338 k-points, light settings) to 88 s (32 atoms, 144 k-points, light settings) on 16 vCPUs, summing to 6.0 min.", "r²SCAN relaxation, 2 runs (spin-polarised): 4 s (8 atoms, 441 k-points, 6 steps) and 7 s (32 atoms, 100 k-points, 7 steps) on one H100 GPU.", "r²SCAN relaxation, 3 runs (spin-polarised): from 67 s (32 atoms, 100 k-points, 6 steps) to 74 s (16 atoms, 180 k-points, 5 steps) on 16 vCPUs, summing to 3.5 min.", "r²SCAN single point with band energies (8 atoms, 1,296 k-points, bands at 174 k-points, spin-polarised): 14 s on 16 vCPUs (Intel Xeon).", "Together these used 2.9 vCPU-hours and 31 s of an H100."]}}